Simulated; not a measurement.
{"series": "Loss of NH3 from Zn(NH3)Z2 as a neutral molecule, in the gas", "what_changes": "the ligand Z, which stays", "about": "These values are gathered from the members' own records, and the series may have further members that aren't given here. A pair of members is compared in the methods that have both. The methods disagree on it if two put it in opposite orders, each by more than any stated margin, and it's otherwise too close to tell if one is within that margin. Signs are counted likewise. A percentage is null where the mean size is within the margin. Agreement between methods doesn't show that they're right.", "quantities": [{"quantity": "the reaction's enthalpy at 298 K, in kJ/mol", "methods_and_checks": ["Single points, in Gaussian bases, on PBE0-D3(BJ) structures, with shared vibrational and spin–orbit terms. CCSD(T) is in a triple-zeta basis, with MP2's correction to quadruple zeta. A member may never have been made. The check that follows covers only the members that are marked as within it. On 25 measured binding enthalpies of neutral ligands (mostly CO on transition metals, and amines and ethers on group 13), ωB97M-V is off by a mean of 13 kJ/mol (12%), and misses the marks that were set beforehand."], "members": [{"member": "ZnMe2(NH3) (Z = Me)", "ωB97M-V": 25.7, "PBE0-D3(BJ)": 25.9, "r²SCAN-D4": 28.1, "ωB97M(2)": 25.8, "CCSD(T)": 27.4}, {"member": "ZnEt2(NH3) (Z = Et)", "ωB97M-V": 32.0, "PBE0-D3(BJ)": 31.1, "r²SCAN-D4": 33.3, "ωB97M(2)": 30.8, "CCSD(T)": 32.2}, {"member": "ZnCl2(NH3) (Z = Cl)", "ωB97M-V": 82.5, "PBE0-D3(BJ)": 84.4, "r²SCAN-D4": 86.9, "ωB97M(2)": 84.2, "CCSD(T)": 86.6}, {"member": "Zn(acac)2(NH3) (Z = acac, acetylacetonato)", "ωB97M-V": 34.1, "PBE0-D3(BJ)": 31.6, "r²SCAN-D4": 35.5, "ωB97M(2)": 32.5, "CCSD(T)": 36.4}], "agreement": {"margin": 4.0, "all methods": {"on_each_member's_sign": {"agree": 4, "disagree": 0}, "on_each_pair's_order": {"agree": 5, "disagree": 0, "too_close_to_tell": 1}}, "PBE0-D3(BJ) against ωB97M-V": {"on_each_member's_sign": {"agree": 4, "disagree": 0}, "on_each_pair's_order": {"agree": 5, "disagree": 0, "too_close_to_tell": 1}, "mean_difference": -0.325, "mean_absolute_difference_as_percent_of_the_mean_size": 3.2, "mean_absolute_difference_in_changes_between_members_as_percent_of_their_mean_size": 8.3}, "r²SCAN-D4 against ωB97M-V": {"on_each_member's_sign": {"agree": 4, "disagree": 0}, "on_each_pair's_order": {"agree": 5, "disagree": 0, "too_close_to_tell": 1}, "mean_difference": 2.38, "mean_absolute_difference_as_percent_of_the_mean_size": 5.5, "mean_absolute_difference_in_changes_between_members_as_percent_of_their_mean_size": 6.0}, "ωB97M(2) against ωB97M-V": {"on_each_member's_sign": {"agree": 4, "disagree": 0}, "on_each_pair's_order": {"agree": 5, "disagree": 0, "too_close_to_tell": 1}, "mean_difference": -0.25, "mean_absolute_difference_as_percent_of_the_mean_size": 2.6, "mean_absolute_difference_in_changes_between_members_as_percent_of_their_mean_size": 6.5}, "CCSD(T) against ωB97M-V": {"on_each_member's_sign": {"agree": 4, "disagree": 0}, "on_each_pair's_order": {"agree": 5, "disagree": 0, "too_close_to_tell": 1}, "mean_difference": 2.07, "mean_absolute_difference_as_percent_of_the_mean_size": 4.8, "mean_absolute_difference_in_changes_between_members_as_percent_of_their_mean_size": 7.1}}}, {"quantity": "the length of the bond that breaks, in Å", "methods_and_checks": ["Relaxed in PBE0-D3(BJ), in the DFT code. On 33 measured gas-phase bond lengths, PBE0-D3(BJ) is off by a mean of 0.009 Å (0.5%), and passes the marks that were set beforehand."], "members": [{"member": "ZnMe2(NH3) (Z = Me)", "PBE0-D3(BJ)": 2.375}, {"member": "ZnEt2(NH3) (Z = Et)", "PBE0-D3(BJ)": 2.338}, {"member": "ZnCl2(NH3) (Z = Cl)", "PBE0-D3(BJ)": 2.11}, {"member": "Zn(acac)2(NH3) (Z = acac, acetylacetonato)", "PBE0-D3(BJ)": 2.112}]}]}